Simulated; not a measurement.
{"formula": "In2MoO6", "space_group": "P4_2/mnm", "property": "point defect", "of": {"defect": "Mg on In's site"}, "method": {"name": "r²SCAN supercell at one k-point, searched from several starting structures in PBEsol, relaxed in VASP, given its energies by single points in our DFT code, corrected for its size, and set against HSE06's band edges", "program": "VASP 6.6.1 for the supercells' structures, with our DFT code for their energies, our DFT code for the band edges and the permittivity, and pydefect 0.10.1 for the correction", "known_error": "Twenty-four acceptors' levels were 0.26 eV from measured ones on average, and mostly too deep, and localised holes were up to 0.8 eV too deep; formation energies were 0.5 eV off for Schottky and Frenkel pairs, nearly all in halides, and a like calculation of neutral oxygen vacancies was 0.8 eV off. All those tests but the oxygen vacancies' had VASP's energies for the supercells, and not our DFT code's. The cells weren't relaxed again in our DFT code, which would usually change the energies only slightly. A capture's relaxation and emission peak are more sensitive to that."}, "notes": ["Charges from +1 to −1 were calculated, in a supercell of 72 atoms whose images lie 9.6 Å apart. There, at one mean-value k-point, away from Γ, VASP relaxed nine defect structures with PBEsol, and then, with r²SCAN, the best at each charge that the defect held. A relaxation stops, often at its first step in the second functional, once it is predicted to gain under 4 meV more in the first or 8 meV in the second, and that gain is counted. One that runs out of steps may have up to 50 meV left. The size correction (after Kumagai and Oba) uses a static permittivity of 38 to 40 by axis.", "Only the nearest neighbours are listed, so longer bonds may be left out.", "The remaining notes are on the crystal's structure and ground state.", "The gap in r²SCAN is typically 20 to 30% too narrow, by our tests."], "caution": "Some of these results are doubtful; see the notes after them.", "structure": {"cell": {"a": 4.815, "c": 9.549}, "sites": [["In", "4e", 0, 0, 0.3354], ["Mo", "2a", 0, 0, 0], ["O", "4f", 0.2827, 0.2827, 0], ["O", "8j", 0.3118, 0.3118, 0.3505]], "relaxed_in": "r²SCAN", "starting_structure": "a calculated one from the Alexandria database"}, "values": {"host_band_gap_eV": 2.32, "stable_charges": [0, -1], "further_charges_may_be_stable": true, "transition_levels": [{"charges": "0/-1", "above_valence_band_eV": 0.75, "below_conduction_band_eV": 1.57, "kind": "hole localised at the defect"}], "formation_energy_with_fermi_level_at_valence_band_top_eV": {"+1": null, "0": 1.67, "-1": 2.42}, "formation_energy_with_fermi_level_in_mid_gap_eV": 1.26, "growth_for_these_energies": {"favours_the_defect": "most", "chemical_potentials_from_elements_at_0_K_eV": {"Mg": -5.35, "In": -2.98}, "in_equilibrium_with": ["the phases into which the crystal would decompose, in its place", "O₂ gas at 1000 K and 1 bar", "solid In₂O₃ from the Materials Project", "solid In₂Mo₃O₁₂ from the Materials Project", "solid MgMoO₄ from the Materials Project"]}, "unpaired_electrons": {"0": 1, "-1": 0}, "capture_of_a_carrier": {"charge_before": 0, "captures": "electron", "zero_phonon_line_eV": 1.57, "relaxation_energy_eV": 1.14, "mean_phonon_energy_meV": 44, "huang_rhys_factor": 25.9, "classical_barrier_to_nonradiative_capture_eV": 0.04, "emission_peak_if_radiative_eV": null, "emission_width_at_300_K_eV": null}}, "ground_state": {"method": "r²SCAN", "program": "our DFT code", "energy_above_hull_meV_per_atom": 79, "magnetic_order": "none"}, "notes_on_the_results": {"notes": ["Aligned by the mean electrostatic potential, HSE06's valence-band top lies 0.74 eV below r²SCAN's, and its conduction-band bottom 0.24 eV above r²SCAN's, whose gap is 1.33 eV with the supercell's settings. Unless it is said below, a deep level stays put while those edges move, so its depth changes by that edge's shift.", "The formation energies and levels are from single points in our DFT code with r²SCAN, at the same k-point, on the structures that VASP relaxed: the perfect cell's and the defect's at charges of +1 and −1, and also as the trapped hole distorts it. The elements' energies are our DFT code's too, as the chemical potentials are. The structures, the spins, the orbitals that decide which states count and the relaxation that follows a capture are VASP's. So are r²SCAN's own gap and band edges above, and the energy by which the perfect crystal traps a carrier, which therefore compares only roughly with the energies here.", "At the level (0/−1) the hole is localised on a single O (one with 1 In, 1 Mg and 1 Mo neighbours). Its energy is taken from the orbital that it empties, in the distorted cell with that orbital filled, since r²SCAN would spread it out, and moves with the valence-band top from r²SCAN to HSE06. It isn't known whether the defect can turn positive, since no starting structure put a second hole into the first one's distortion.", "At a charge of −1, it has 6 O at 2.08 to 2.16 Å, where In had 6 O at 2.13 to 2.19 Å. At a charge of 0 the defect has the localised hole. 80% of its orbital is on one O. The O's bond to Mo, of 1.88 Å, lengthens by 0.34 Å, its bond to Mg, of 2.11 Å, shortens by 0.04 Å, and its bond to In, of 2.18 Å, shortens by 0.03 Å.", "At a charge of +1 it or the atoms near it can rearrange, but the best such structure that was found didn't come out stable: it has 6 O at 2.00 to 2.14 Å, where In had 6 O at 2.13 to 2.19 Å, and 2 O atoms have moved 0.6 to 0.8 Å off their sites, and two O have formed a bond of 1.51 Å.", "These energies put the crystal 79 meV per atom above its competing phases of other formulas, so it is taken as level with them, which narrows the chemical potentials' range or fixes them.", "At a charge of 0 the defect can capture an electron from the conduction-band bottom, which frees 1.57 eV. The atoms then move, by 3.7 amu^½ Å in mass-weighted distance, and give 1.14 eV to phonons, so the emission peaks at 0.42 eV. Of that relaxation, 0.32 eV is the correction for the cell's size, mostly for the ions' polarisation beyond it. The motion and its forces are only those within the cell. By the forces that set off that motion, the phonons' mean energy is 44 meV, and so the Huang–Rhys factor is 26. That makes the band 0.53 eV wide at half its height in the cold, and 0.63 eV at 300 K. The two states' parabolas cross 0.04 eV up, which is the classical barrier to capture without light. Any error in HSE06's gap passes into these energies. Stiff modes rule the phonons' mean energy, so the Huang–Rhys factor is a lower bound. By these energies so much of what the capture frees goes to phonons that it would hardly give light, so its peak and width are only for information. In our tests in GaN, this method's emission peaks were 0.15 to 0.9 eV too low.", "By this method a hole also traps itself in the perfect crystal, by 0.56 eV, so no more than the rest of its depth binds it to the defect.", "O₂ is taken as no richer than at 1000 K and 1 bar, and all else is at 0 K. No growth is in equilibrium with so unstable a crystal. Its own atoms' chemical potentials are on average 0.08 eV higher than those that are used, and one element's may be many times that, which would shift the formation energies, but not the levels.", "With two or more holes, this defect may have a lower structure than the search found, since two O atoms can then bond, and not every pair was tried. So the values that this is likeliest to change aren't given, and the others are for the structures that were found."]}, "run_times": {"this_property": ["Our DFT code, r²SCAN single point (18 atoms, 75 k-points): 8 s on 4 vCPUs (Intel Xeon 6975P-C).", "Our DFT code, HSE06 single point (18 atoms, 64 k-points): 39 s on 16 vCPUs (AMD EPYC).", "Our DFT code, r²SCAN single point with band energies (18 atoms, 108 k-points, bands at 4 k-points): 12 s on 4 vCPUs (AMD EPYC).", "Our DFT code, r²SCAN DFPT Γ-point phonons, permittivity and Born charges with their ground state (18 atoms, 100 k-points, further k-points of its own for the field's response): 76 s on 16 vCPUs (AMD EPYC).", "pydefect, finite-size charge corrections, 17 runs: 2 to 3 s each on 4 vCPUs, summing to 36 s.", "Our DFT code, r²SCAN single point, 4 runs (72 atoms, 1 k-point): from 18 s to 34 s (both of those: charged cell) on 4 vCPUs (Intel Xeon), summing to 90 s.", "Our DFT code, r²SCAN single point with band energies (18 atoms, 108 k-points, bands at 14 k-points): 36 s on 4 vCPUs (Intel Xeon).", "Its runs, timed or not, include those on the perfect crystal, and any on an element, but not those behind its hull of competing phases."]}}